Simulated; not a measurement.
{"formula": "Si", "space_group": "Fd-3m", "property": "point defect", "of": {"defect": "Si vacancy"}, "method": {"name": "DD-RSH-CAM supercell at one k-point, with the atoms relaxed from where r²SCAN left them after a search in PBEsol, and corrected for its size, with r²SCAN's changes of energy in a larger supercell of 256 atoms", "program": "VASP 6.6.1, with our DFT code for the band gap and the permittivities, our DFT code for the step to the valence-band top, and pydefect 0.10.1 for the correction", "known_error": "This sort of defect wasn't checked systematically, but donors' levels deeper than 0.1 eV were 0.4 eV from measured ones on average, and anion vacancies' 0.2 eV; those tests had no larger supercell and no relaxation in the hybrid. This method failed a later check on impurities in Si. It missed 2 of 9 measured levels, and we allowed at most a fifth. With each missed one put at a band edge, it was off by 11% of the gap on average, and a guess of mid-gap by 25%. That leaves out 24 more, which it hadn't settled or hadn't been run for. Any check of this hybrid's levels against measurement, here or in the notes, used r²SCAN's step from the supercell's highest filled level to the valence-band top. None was repeated with the hybrid's own step, which is used here. That step is calculated in our DFT code, and is taken to be the same in VASP. None of our checks against measurement used the larger supercell that is used here, or its k-point."}, "caution": "Some of these results are doubtful; see the notes after them.", "structure": {"origin_choice": 2, "cell": {"a": 5.444}, "sites": [["Si", "8a", 0.125, 0.125, 0.125]], "relaxed_in": "r²SCAN", "starting_structure": "a measured one from the Crystallography Open Database"}, "values": {"host_band_gap_eV": 1.08, "stable_charges": null, "transition_levels": [{"charges": "+2/+1", "above_valence_band_eV": null, "below_conduction_band_eV": null}, {"charges": "+1/0", "above_valence_band_eV": null, "below_conduction_band_eV": null}, {"charges": "0/-1", "above_valence_band_eV": 0.78, "below_conduction_band_eV": 0.31}, {"charges": "-1/-2", "above_valence_band_eV": null, "below_conduction_band_eV": null}]}, "ground_state": {"method": "r²SCAN", "program": "our DFT code", "energy_above_hull_meV_per_atom": 0, "magnetic_order": "none"}, "notes_on_the_results": {"notes": ["In silicon the first supercell misses the pairing of the vacancy's bonds. The larger one starts from its structures, and may miss that too, so +1 can come out stable, which it isn't.", "Charges from +2 to −4 were calculated, in a supercell of 54 atoms whose images lie 11.5 Å apart. There, at one mean-value k-point, away from Γ, VASP relaxed 24 defect structures with PBEsol, and then, with r²SCAN, the best at each charge that the defect held. A relaxation stops, often at its first step in the second functional, once it is predicted to gain under 4 meV more in the first or 8 meV in the second, and that gain is counted. One that runs out of steps may have up to 50 meV left. The size correction (after Kumagai and Oba) uses a static permittivity of 11.7.", "VASP then relaxed the perfect cell and seven of the defect's structures in DD-RSH-CAM, on the same lattice. The perfect cell's atoms hardly moved. The valence-band top is the perfect cell's highest level, moved by DD-RSH-CAM's own step from its k-point to the true top, and the gap of 1.1 eV is DD-RSH-CAM's by our DFT code. The step from the perfect cell's highest filled level to the valence-band top is 0.21 eV, by two DD-RSH-CAM runs in our DFT code on r²SCAN's structures: the perfect supercell at its one k-point, and the crystal's own cell on a k-mesh. Having only one k-point shifts that level, usually downwards through the exact exchange, and counting the step from it cancels that error. DD-RSH-CAM's share of exact exchange falls from 100% at short range to 8% at long range, which is the inverse of the crystal's electronic permittivity, and is half way between at 0.4 Å.", "With r²SCAN, VASP also relaxed the states that come within 1 eV of being stable in a larger supercell, of 256 atoms whose images lie 18.9 Å apart, and corrected them likewise. That changed their energies by +0.02 eV at +2, +0.36 eV at +1, +0.22 eV at 0, +0.22 eV at −1, +0.16 eV at −2 and +0.12 eV at −3. That cell is body-centred cubic, and its one k-point, the zone's corner P, at (¼, ¼, ¼), keeps the whole symmetry of a tetrahedral site. The first cell's k-point doesn't, and so it splits degenerate levels, and can lower a defect's energy and distort it falsely. So a distortion that is described here may be partly or wholly false. DD-RSH-CAM wasn't run in that cell, and its energies at those charges are given the same changes. A still larger cell might move a level by up to as much again, either way.", "The structure changes from the first supercell to the larger, by about 0.5 Å at a charge of 0. So that change of energy includes a change of form, which the hybrid may not share, and the levels beside such a charge are less sure.", "So near a band edge, and at so high a charge, (+2/+1) and (−1/−2) may not lie in the gap at all, given the error of the correction for the cell's size. An error the other way could merge such a level with (+1/0), which lies within 0.1 eV of it. That leaves the list of stable charges and the levels (+2/+1), (+1/0) and (−1/−2) unsettled.", "As the Fermi level rises through the gap, the defect's charge seems to go from +2 to +1, then 0, then −1, then −2. (+2/+1) isn't settled, and came out 0.18 eV above the valence-band top and 0.90 eV below the conduction-band bottom. (+1/0) isn't settled, and came out 0.24 eV above the valence-band top and 0.84 eV below the conduction-band bottom. (0/−1) lies 0.78 eV above the valence-band top and 0.31 eV below the conduction-band bottom. (−1/−2) isn't settled, and came out 1.04 eV above the valence-band top and 0.05 eV below the conduction-band bottom.", "At a charge of 0, its 4 nearest Si (at first 2.36 Å away) move by up to 0.2 Å outwards and 0.3 Å inwards. At a charge of −1, with one unpaired electron and 55% of the atoms' spin on three Si, its 4 nearest Si (at first 2.36 Å away) move by up to 0.4 Å inwards. At a charge of +1, with one unpaired electron and 67% of the atoms' spin on two Si, its 4 nearest Si (at first 2.36 Å away) move about 0.1 Å outwards. At a charge of −2, its 4 nearest Si (at first 2.36 Å away) move by 0.2 to 0.5 Å inwards. At a charge of +2, its 4 nearest Si (at first 2.36 Å away) move by 0.1 to 0.4 Å outwards.", "The defect's own relaxation in DD-RSH-CAM gained 0.01 eV at +2, 0.01 eV at +1, 0.02 eV at 0, 0.02 eV at −1, 0.01 eV at −2, 0.01 eV at −3 and 0.01 eV at −4.", "No figures are given for its capture of a hole at a charge of −1, since the atoms' relaxation between the two charges was calculated only in the first supercell, whose k-point can distort them falsely.", "The remaining notes are on the crystal's structure and ground state.", "At its size, the gap in r²SCAN is typically 20 to 40% too narrow, by our tests, and can be under half the real one."]}, "run_times": {"this_property": ["Our DFT code, r²SCAN DFPT permittivity and Born charges with their ground state (2 atoms, 7×7×7 k-mesh, 12×12×12 k-mesh for the density and further k-points of its own for the field's response): 10 s on 4 vCPUs (Intel Xeon).", "Our DFT code, RPA@r²SCAN dielectric matrix at one q-point with its ground state (2 atoms, 2×2×2 k-mesh, 362 empty bands, 150 eV screening cutoff): 2 s on 4 vCPUs (Intel Xeon).", "Our DFT code, DD-RSH-CAM single point (2 atoms, 7×7×7 k-mesh): 3 s on 16 vCPUs (Intel Xeon).", "Our DFT code, DD-RSH-CAM's screened stand-in single point with band energies (2 atoms, 7×7×7 k-mesh, bands at 3 k-points): 5 s on 16 vCPUs (Intel Xeon).", "Our DFT code, r²SCAN single point (2 atoms, 6×6×6 k-mesh): 5 s on 4 vCPUs (Intel Xeon).", "Our DFT code, HSE06 single point with band energies (2 atoms, 7×7×7 k-mesh, bands at 3 k-points): 4 s on 16 vCPUs (Intel Xeon).", "Our DFT code, r²SCAN single point with band energies (2 atoms, 432 k-points, bands at 4 k-points): 5 s on 4 vCPUs (Intel Xeon).", "Our DFT code, r²SCAN DFPT Γ-point phonons, permittivity and Born charges with their ground state (2 atoms, 7×7×7 k-mesh, 12×12×12 k-mesh for the density and further k-points of its own for the field's response): 14 s on 4 vCPUs (Intel Xeon).", "pydefect, finite-size charge corrections, 38 runs: 2 to 5 s each on 4 vCPUs (AMD EPYC), summing to 1.7 min.", "Our DFT code, DD-RSH-CAM single point of the perfect supercell for the step to the valence-band top (54 atoms, 1 k-point): 14 s on 16 vCPUs (Intel Xeon).", "Our DFT code, DD-RSH-CAM single point with band edges for the step to the valence-band top (2 atoms, 576 k-points): 33 s on 16 vCPUs (Intel Xeon).", "Its runs, timed or not, include those on the perfect crystal, and the semilocal search for the defect's structures."]}}